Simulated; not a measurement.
{"formula": "Hf3Sn", "space_group": "P6_3/mmc", "property": "optical response and colour of a metal", "method": {"name": "r²SCAN", "program": "dft", "known_error": "In our tests on 21 metals, its reflectance near 633 nm missed the measured one by 4 percentage points in the median, but by 19 to 28 in copper, TiN and AuAl₂, and in an earlier test by 38 in VN."}, "notes": ["The spectrum is that of independent particles, without local fields or spin–orbit coupling. The free electrons' damping isn't calculated, but taken as 0.1 eV. The transitions between bands are smeared by 0.1 eV, and their lifetimes, which would smooth peaks and dips, are left out.", "A reflectance is a flat surface's at normal incidence, and the colour is that of its mirror reflection in daylight. They and ε are means over polarisations. The film is free-standing and has that mean ε, and the sunlight is AM1.5G. The sphere is far smaller than the wavelength, and a value for a range is a mean over photon energy.", "The lowest plasmon is taken as the first energy at which ε₁ rises through zero with an ε₂ under 2, or under 5 if that zero is sharp. The strongest peak of energy loss can lie far higher. Over 8 eV ε₁ often grazes zero, so the plasmon can be many eV wide, and another zero could have counted. Its energy hasn't been tested against measurement."], "values": {"unscreened_plasma_energy_of_free_electrons_eV": 3.21, "least_unscreened_plasma_energy_over_polarisations_eV": 2.91, "polarisation_of_plasmon_and_onset": "along c", "lowest_plasmon_eV": 17.43, "interband_onset_eV": null, "reflectance_percent": {"450 nm": 49, "550 nm": 50, "633 nm": 55, "650 nm": 55}, "permittivity_at_633_nm": {"ε1": -1.8, "ε2": 19}, "interband_ε2": {"0.5 eV": 58, "0.75 eV": 50, "1 eV": 36, "1.25 eV": 38, "1.5 eV": 30, "2 eV": 18, "3 eV": 13, "5 eV": 11}, "plasmonic_quality_−ε1/ε2_at_633_nm": 0.1, "colour_CIELAB": {"L*": 76, "a*": 2, "b*": 2, "C*": 3}, "sunlight_absorbed_by_an_opaque_piece_percent": 42, "daylight_through_a_10_nm_film_percent": 26, "width_of_hyperbolic_range_eV": 0.0, "absorption_of_a_small_sphere_in_water_um2_per_um3": {"400 to 700 nm": 15, "700 to 1350 nm": 4.6}, "mean_interband_ε2_from_800_to_2500_nm": 42}, "structure": {"cell": {"a": 6.248, "c": 5.079}, "sites": [["Hf", "6h", 0.8334, 0.6668, 0.25], ["Sn", "2c", "1/3", "2/3", 0.25]], "relaxed_in": "r²SCAN", "starting_structure": "a calculated one from the Alexandria database"}, "ground_state": {"method": "r²SCAN", "program": "dft", "energy_above_hull_meV_per_atom": 36, "magnetic_order": "none"}, "notes_on_the_results": {"notes": ["The free electrons' plasma energy is 3.21 eV (2.9 across c and 3.7 along c). The plasmon is given for light polarised along c, where the crystal conducts best. That polarisation's ε₁ first rises through zero at 0.99 eV, but with an ε₂ of 32 that is too damped to count as a plasmon. The lowest zero that is sharp, or has little loss, is the plasmon at 17.43 eV.", "For light polarised along c, the ε₂ of the transitions between bands is already over 1 at 0.3 eV, the lowest energy that is looked at, so no onset is given. A clear window, in which it stays under 1 just above the plasmon, is looked for only where the plasmon lies under 5 eV.", "The absorption of a small sphere of it in water has no strong, clear peak between 0.5 and 5 eV, but rises to 45 μm² per μm³ by 5 eV. The sphere's plasmon needs ε₁ near −3.5 and a small ε₂.", "From 3.24 eV to 4.43 eV, ε₁ is negative for one polarisation and positive for another, and that is the widest of several such stretches. But to count as hyperbolic it has to be larger in size than ε₂ in both, and no such range is 0.05 eV wide. Within that stretch it comes nearest at 4.20 eV, where ε is 1.8 + 13i across c and −1.5 + 10i along c.", "The remaining notes are on the crystal's structure and ground state.", "Another structure of this formula, one from the Materials Project in space group I4/mmm, lies 22 meV per atom below the crystal."]}, "run_times": {"this_property": ["r²SCAN single point with independent-particle optics (8 atoms, 441 k-points, 176 bands, k·p interpolation between the k-points): 2.1 min on 4 vCPUs (Intel Xeon)."]}}